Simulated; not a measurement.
{"formula": "Cu2GaAlSe2S2", "space_group": "C2", "property": "second-order optical susceptibility", "method": {"name": "r²SCAN perturbation theory to third order, for the electrons at low frequency with the ions held", "program": "The DFT code, with our own scripts for the figures over directions", "known_error": "In our tests on CdTe, ZnGeP₂, GaAs and ZnO, whose gaps in r²SCAN are under 1.5 eV, the largest entries were 1.2, 1.2, 1.35 and 3.2 times those measured with infrared light (ZnO's by Zu et al., arXiv:2304.14532), and a smaller entry was far rougher."}, "notes": ["The response has local fields but no excitons, and keeps r²SCAN's own gap, which is about 1.3 eV on its k-mesh, though a mesh can miss the band edges.", "d is half of χ⁽²⁾, in Voigt's notation with x along a, y along b and z normal to both. Symmetry, and Kleinman's at low frequency, gives the entries that aren't listed, and all change sign in the inverted crystal.", "A powder's d is Kurtz and Perry's root mean square over orientations, which ignores phase matching. The largest d is a size, without its sign.", "Copper's filled 3d levels lie too high in r²SCAN, which often makes the gap far too narrow, so the electrons' response may be several times too large.", "The remaining notes are on the crystal's structure and ground state.", "r²SCAN puts Cu's and Ag's filled d levels too high, so such a compound's gap is typically 0.6 to 1.1 eV too narrow, and can close."], "values": {"powder_d_pm_per_V": 10.2, "largest_d_with_pump_and_harmonic_polarised_alike_pm_per_V": 17.2, "light_polarised_for_that_d": "at θ = 40° from z and φ = 75° from x", "d_pm_per_V": {"d23": -13.0, "d16": 7.37, "d22": -5.61, "d14": -4.46}, "refractive_indices_for_light_polarised": {"at θ = 28° from z and φ = 180° from x": 2.7, "along b": 2.707, "at θ = 62° from z and φ = 0° from x": 2.71}, "miller_ratio_pm_per_V": 0.041}, "structure": {"cell": {"a": 7.705, "b": 10.788, "c": 5.462, "beta": 135.1}, "sites": [["Cu", "2a", 0, 0, 0], ["Cu", "2b", 0, 0.2795, 0.5], ["Ga", "2a", 0, 0.5131, 0], ["Al", "2b", 0, 0.7711, 0.5], ["Se", "4c", 0.2442, 0.1417, 0.9971], ["S", "4c", 0.249, 0.8897, 0.5072]], "relaxed_in": "r²SCAN", "starting_structure": "a calculated one from the Materials Project"}, "ground_state": {"method": "r²SCAN", "program": "dft", "energy_above_hull_meV_per_atom": 30, "magnetic_order": "none"}, "notes_on_the_results": {"notes": ["Miller's ratio is the powder's d over the cube of the mean linear susceptibility. The run bounds its own numerical error at 0.06 pm/V in an entry of d."]}, "run_times": {"this_property": ["r²SCAN DFPT Raman tensors and χ⁽²⁾ with their ground state (8 atoms, 80 k-points, 490-point k-mesh for the density and further k-points of its own for the field's response): 5.0 min on 16 vCPUs (AMD EPYC)."]}}